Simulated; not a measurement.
{"formula": "Cu5Zn2Ga2", "space_group": "C2/m", "property": "electric field gradients and quadrupole couplings", "method": {"name": "r²SCAN", "program": "dft", "known_error": "In our tests on 74 crystals, 83 quadrupole couplings of various elements lay typically 10% from the measured ones, and within 25% four times in five, though small ones can be far off."}, "notes": ["The gradients are for atoms at rest. Vzz is the tensor's principal value of largest size. A coupling is the size of eQVzz/h, for the isotope's tabulated quadrupole moment Q (Stone, IAEA, INDC(NDS)-0833, 2021). A site's number counts its element's sites in the structure's order."], "caution": "Some of these results are doubtful; see the notes after them.", "structure": {"cell": {"a": 12.191, "b": 4.077, "c": 4.977, "beta": 106.59}, "sites": [["Cu", "2a", 0, 0, 0], ["Cu", "4i", 0.2068, 0, 0.2847], ["Cu", "4i", 0.3909, 0, 0.0691], ["Zn", "4i", 0.4129, 0, 0.5999], ["Ga", "4i", 0.172, 0, 0.7562]], "relaxed_in": "r²SCAN", "starting_structure": "a calculated one from the Alexandria database"}, "values": {"sites": {"Cu1": {"Vzz_1e21_V_per_m2": 3.44, "asymmetry": 0.16, "Vzz_axis": "along c", "isotope": "63Cu", "quadrupole_coupling_size_MHz": 18.3, "highest_NQR_line_MHz": 9.2}, "Cu2": {"Vzz_1e21_V_per_m2": -1.64, "asymmetry": 0.16, "Vzz_axis": "along its bonds to Cu and Zn", "isotope": "63Cu", "quadrupole_coupling_size_MHz": 8.72, "highest_NQR_line_MHz": 4.38}, "Cu3": {"Vzz_1e21_V_per_m2": 1.12, "asymmetry": 0.59, "Vzz_axis": "at 43° to its shortest bond (to Zn)", "isotope": "63Cu", "quadrupole_coupling_size_MHz": 5.97, "highest_NQR_line_MHz": 3.16}, "Zn": {"Vzz_1e21_V_per_m2": -3.2, "asymmetry": 0.96, "isotope": "67Zn", "quadrupole_coupling_size_MHz": 9.45, "highest_NQR_line_MHz": 2.52}, "Ga": {"Vzz_1e21_V_per_m2": 7.11, "asymmetry": 0.01, "isotope": "69Ga", "quadrupole_coupling_size_MHz": 29.4, "highest_NQR_line_MHz": 14.7}}}, "ground_state": {"method": "r²SCAN", "program": "dft", "energy_above_hull_meV_per_atom": 46, "magnetic_order": "none"}, "notes_on_the_results": {"notes": ["By Löwdin's projections, Cu1's d orbitals hold 9.79 electrons, and dxy + dx²−y² − (dxz + dyz)/2 − dz² is −0.03, with z along the axis of Vzz; Cu2's d orbitals hold 9.76 electrons, and dxy + dx²−y² − (dxz + dyz)/2 − dz² is −0.02, with z along the axis of Vzz; Cu3's d orbitals hold 9.76 electrons, and dxy + dx²−y² − (dxz + dyz)/2 − dz² is −0.01, with z along the axis of Vzz. These counts move charge from anions to cations, so they compare only between sites with like neighbours, and to about 0.03 electron. A positive imbalance makes Vzz more positive, but uneven p orbitals, which aren't counted, often outweigh it.", "At Zn and Ga, a coarser mesh of k-points may change the gradient by up to a quarter, or by 0.04 × 10²¹ V/m² where it is small.", "Where the asymmetry is near 1, Vzz's sign and axis say little."]}, "run_times": {"this_property": ["r²SCAN single point with electric field gradients, 2 runs (9 atoms): 31 s (1,600 k-points) and 57 s (3,360 k-points) on 16 vCPUs (AMD EPYC).", "r²SCAN single point (9 atoms, 800 k-points): 31 s on 16 vCPUs (AMD EPYC).", "Together these used 32 vCPU-minutes."]}}